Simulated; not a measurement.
{"material": "amorphous SiO₂/largely crystalline HfO₂ with an oxide layer of 75% Rb and 25% Y", "family": "dipole layers between amorphous silica and largely crystalline hafnia", "design": {"dopant": "Rb", "codopant": "Y", "share": 25}, "added_cations_1e14_per_cm2": {"Rb": 5.44, "Y": 1.81}, "method": "Learned potentials made this structure. NEP89 quenched the two films, and PET-MAD relaxed them, and then, with every mass set to 25 u, melted the middle of the stack at 5000 K, held it at 3200 K for 4.5 ps, cooled it to 1400 K in 9 ps and then to 100 K, and relaxed it. r²SCAN at 500 eV (PAW, Γ point, dipole correction) then relaxed it for up to 12 steps, towards 0.12 eV/Å. Atoms tagged 0 stayed where the potentials put them, and those tagged 2 moved as one body. The undoped stacks' and crystalline oxides' values were calculated beforehand in the DFT code, with the same PAW files. A threshold shift is the vacuum step of a blank, which is the same stack with a layer of HfO₂, less this stack's.", "check_against_measurements": "This method missed its check: for six elements, differences between mean shifts were 0.32 V off, where 0.25 was allowed and predicting no change gives 0.44. That supports a large change's direction, and not its size. The other quantities are unchecked. No measured shift was compared for Rb. Measured with Y alone, in other stacks: −0.14 V for 0.1 nm of its oxide, and −0.22 V for 0.7 nm (Zheng et al., IEEE Transactions on Electron Devices, 2022).", "limits": "There is no silicon channel, gate metal or fixed charge, and the layer was put at the interface by hand. The potentials have no explicit long-range electrostatics. PET-MAD's energies favour large dipoles more than r²SCAN's do, so it probably exaggerates differences between layers. The slab's free faces can set its gap. The melt's height is fixed by an assumed volume for each oxide, which the added thickness mostly repeats.", "note": "This is one small glass. Its step scatters from glass to glass by 0.6 to 1.2 V, depending on the layer, so only the mean of many is a prediction. A state's shares are as the DFT code divides it among the atoms, and another division would give other shares.", "zero_of_the_shifts": "The blank only adds HfO₂ to HfO₂, which should shift nothing, yet its vacuum step lies 0.26 ± 0.05 V from that of the stack with no layer, for an unknown cause. So the zero of these shifts is unsure by about that much, and those from the blank were mostly more negative than the measured ones.", "threshold_shift_of_all_cells_V": {"mean": -1.668, "standard_error": 0.107, "cells": 122, "mean_from_the_stack_with_no_layer": -1.406}, "r2SCAN": {"vacuum_step_hafnia_less_silica_eV": -0.799, "slab_gap_eV": 3.696, "highest_filled_state_shares": {"Si": 0.04, "O": 0.93, "Hf": 0.0, "Rb": 0.03, "Y": 0.0}, "lowest_empty_state_shares": {"Si": 0.0, "O": 0.39, "Hf": 0.61, "Rb": 0.0, "Y": 0.0}, "threshold_shift_V": -0.442, "largest_force_left_eV_per_angstrom": 0.368, "dopants": {"Rb": {"effective_coordination_number": 6.32, "oxygen_bond_angstrom": 3.006, "share_of_its_oxygens_on_Si": 0.85, "share_of_its_oxygens_on_Hf": 0.18}, "Y": {"effective_coordination_number": 4.45, "oxygen_bond_angstrom": 2.188, "share_of_its_oxygens_on_Si": 0.56, "share_of_its_oxygens_on_Hf": 0.44}}, "Si_O_Si_bridges": 44, "oxygens_on_one_Si": 9, "O_O_bonds": 0}, "structure_from_the_learned_potentials": {"cell_angstrom": [10.5, 10.5, 29.0], "elements": "Si Si O O O O Si Si O Si Si Si O O Si O O O O O Si Si Si O Si Si O O Si Si O Si O O O O O Si Si O O O O O O O O O O O Si O Si O O O Si O O O Si O O O O O O O O Si Si O O O O O Hf Hf Hf O O O Hf O O O O O Hf O Hf O Hf O O O O Hf O O Hf O Hf Hf Hf O O Hf Hf O Hf O O O O O Hf O O O O O Hf Hf Hf O Hf O Hf O O O O O O Hf O O O O O Hf O Hf O O Rb Rb O Rb Rb Rb O Y Y O O Rb", "tags": "11101110100010000010101010011111000100001110011001001010010111100110010111211111121212222121212112221222111211222212111221212112221111222222112111111111111111", "positions_angstrom": [[2.691, 8.642, 12.613], [8.01, 1.106, 9.012], [1.681, 5.604, 9.326], [2.651, 1.291, 7.036], [5.111, 9.097, 10.473], [8.742, 10.234, 13.004], [7.088, 9.9, 13.278], [8.625, 1.405, 5.926], [3.318, 1.634, 14.354], [2.862, 2.906, 6.966], [1.826, 6.92, 8.319], [10.411, 3.842, 5.877], [6.465, 10.022, 14.712], [6.499, 3.457, 7.2], [7.624, 4.631, 7.244], [4.256, 3.054, 6.045], [7.015, 5.874, 6.42], [8.949, 10.359, 5.504], [6.828, 8.479, 12.542], [7.37, 8.236, 5.378], [8.329, 0.926, 11.95], [3.783, 0.12, 7.073], [2.443, 4.213, 9.797], [3.461, 9.398, 6.042], [6.178, 8.079, 11.101], [7.291, 8.768, 8.584], [8.755, 1.414, 7.569], [8.529, 4.855, 13.507], [8.366, 3.896, 12.3], [7.75, 3.938, 10.051], [8.765, 2.33, 12.614], [3.99, 6.347, 11.11], [2.096, 7.242, 5.173], [6.136, 8.044, 7.694], [7.091, 1.838, 5.44], [3.374, 4.25, 14.902], [9.135, 4.276, 6.789], [0.604, 6.722, 5.66], [6.324, 7.329, 6.23], [3.176, 3.6, 8.425], [1.222, 8.79, 13.158], [6.726, 0.628, 12.151], [7.299, 2.468, 9.485], [7.843, 4.937, 8.807], [9.776, 2.42, 5.294], [7.444, 8.021, 10.017], [1.744, 8.363, 9.07], [1.421, 3.504, 6.459], [3.222, 7.095, 7.496], [9.172, 4.151, 10.855], [3.409, 7.758, 6.018], [8.639, 8.682, 7.625], [3.174, 2.717, 15.515], [4.869, 7.239, 5.509], [3.759, 7.225, 9.788], [10.0, 7.893, 5.395], [8.78, 8.806, 5.976], [2.741, 9.477, 11.128], [7.026, 10.352, 8.832], [6.898, 3.978, 11.468], [1.982, 4.839, 15.649], [2.512, 5.974, 16.65], [1.712, 3.034, 10.526], [5.224, 0.85, 6.849], [3.758, 9.966, 8.534], [1.709, 3.218, 16.24], [3.686, 4.794, 10.776], [0.204, 5.249, 5.04], [0.657, 6.54, 7.278], [3.468, 8.856, 9.771], [5.748, 2.313, 6.328], [8.9, 0.764, 10.394], [4.022, 2.862, 19.552], [6.446, 2.528, 20.325], [8.017, 2.574, 23.955], [9.163, 2.684, 19.576], [7.866, 6.131, 18.174], [5.424, 4.3, 19.823], [5.151, 7.627, 19.799], [3.067, 7.011, 12.277], [3.378, 0.491, 19.11], [2.767, 6.079, 23.948], [10.14, 7.869, 19.831], [10.458, 2.577, 23.898], [4.122, 5.779, 19.33], [8.019, 6.073, 23.95], [2.76, 9.578, 23.952], [10.412, 7.83, 21.941], [9.163, 7.826, 23.528], [6.722, 4.28, 18.304], [6.576, 9.574, 22.427], [1.122, 2.444, 20.26], [9.164, 0.823, 23.53], [1.122, 6.197, 20.295], [7.689, 4.321, 22.138], [8.85, 8.02, 18.19], [9.467, 4.768, 17.877], [3.91, 0.825, 23.528], [5.162, 0.824, 21.943], [7.692, 0.822, 22.142], [2.365, 2.416, 18.44], [5.163, 7.823, 21.941], [3.91, 7.827, 23.525], [3.913, 4.326, 23.529], [10.206, 0.84, 19.773], [6.072, 9.579, 20.227], [3.384, 8.148, 19.089], [1.327, 6.079, 22.422], [7.609, 9.552, 18.707], [6.433, 6.083, 20.325], [6.577, 6.073, 22.427], [7.69, 7.825, 22.14], [5.162, 4.324, 21.945], [10.414, 0.825, 21.942], [0.988, 9.613, 20.233], [10.459, 6.078, 23.895], [2.317, 6.311, 18.601], [1.015, 0.877, 18.161], [0.962, 7.853, 18.234], [2.44, 7.829, 22.133], [2.442, 0.828, 22.136], [6.334, 0.8, 18.223], [6.576, 2.571, 22.428], [7.759, 2.38, 18.072], [1.324, 9.579, 22.422], [1.614, 4.329, 18.629], [5.116, 1.015, 19.819], [10.454, 9.579, 23.897], [1.327, 2.577, 22.424], [2.765, 2.578, 23.953], [7.866, 6.115, 16.235], [8.223, 2.701, 16.276], [9.116, 6.091, 19.95], [8.902, 9.577, 20.232], [5.201, 9.574, 23.895], [9.164, 4.322, 23.525], [5.207, 2.574, 23.901], [5.209, 6.078, 23.901], [8.012, 9.574, 23.96], [2.441, 4.327, 22.138], [3.851, 2.13, 16.856], [10.333, 4.394, 19.697], [10.413, 4.323, 21.939], [2.15, 9.595, 18.31], [2.814, 9.539, 16.509], [5.579, 6.592, 11.452], [4.434, 1.924, 11.339], [1.037, 1.162, 12.913], [8.852, 0.568, 18.187], [5.59, 6.493, 14.574], [0.048, 8.177, 15.518], [10.387, 6.859, 11.594], [0.655, 5.247, 14.898], [9.16, 4.528, 15.632], [4.297, 10.367, 15.253], [6.347, 7.833, 18.248], [3.884, 9.19, 13.552], [1.002, 0.59, 9.256]]}, "structure_after_r2SCAN": {"cell_angstrom": [10.5, 10.5, 29.0], "elements": "Si Si O O O O Si Si O Si Si Si O O Si O O O O O Si Si Si O Si Si O O Si Si O Si O O O O O Si Si O O O O O O O O O O O Si O Si O O O Si O O O Si O O O O O O O O Si Si O O O O O Hf Hf Hf O O O Hf O O O O O Hf O Hf O Hf O O O O Hf O O Hf O Hf Hf Hf O O Hf Hf O Hf O O O O O Hf O O O O O Hf Hf Hf O Hf O Hf O O O O O O Hf O O O O O Hf O Hf O O Rb Rb O Rb Rb Rb O Y Y O O Rb", "tags": "11101110100010000010101010011111000100001110011001001010010111100110010111211111121212222121212112221222111211222212111221212112221111222222112111111111111111", "positions_angstrom": [[2.995, 8.824, 12.59], [8.023, 1.1, 8.999], [1.72, 5.604, 9.326], [2.651, 1.291, 7.036], [5.223, 9.056, 10.424], [9.05, 10.085, 12.8], [7.423, 9.812, 13.175], [8.625, 1.405, 5.926], [3.824, 1.872, 14.056], [2.862, 2.906, 6.966], [1.826, 6.92, 8.319], [10.411, 3.842, 5.877], [6.936, 9.926, 14.662], [6.499, 3.457, 7.2], [7.624, 4.631, 7.244], [4.256, 3.054, 6.045], [7.015, 5.874, 6.42], [8.949, 10.359, 5.504], [7.013, 8.423, 12.472], [7.37, 8.236, 5.378], [8.6, 0.845, 11.842], [3.783, 0.12, 7.073], [2.507, 4.234, 9.835], [3.461, 9.398, 6.042], [6.291, 8.037, 11.058], [7.291, 8.768, 8.584], [8.755, 1.414, 7.569], [9.77, 4.685, 13.159], [9.099, 3.794, 12.058], [7.971, 3.892, 10.01], [9.185, 2.199, 12.469], [4.085, 6.383, 11.128], [2.096, 7.242, 5.173], [6.136, 8.044, 7.694], [7.091, 1.838, 5.44], [4.178, 4.526, 14.581], [9.135, 4.276, 6.789], [0.604, 6.722, 5.66], [6.324, 7.329, 6.23], [3.176, 3.6, 8.425], [1.6, 9.074, 13.272], [7.003, 0.61, 12.166], [7.312, 2.45, 9.55], [7.843, 4.937, 8.807], [9.776, 2.42, 5.294], [7.544, 7.989, 9.976], [1.764, 8.352, 9.09], [1.421, 3.504, 6.459], [3.222, 7.095, 7.496], [9.559, 3.79, 10.444], [3.409, 7.758, 6.018], [8.639, 8.682, 7.625], [3.768, 3.013, 15.164], [4.869, 7.239, 5.509], [3.805, 7.221, 9.783], [10.0, 7.893, 5.395], [8.78, 8.806, 5.976], [2.864, 9.535, 11.066], [7.026, 10.352, 8.832], [7.512, 4.159, 11.574], [2.852, 5.236, 15.35], [3.581, 6.174, 16.456], [1.84, 3.06, 10.629], [5.224, 0.85, 6.849], [3.758, 9.966, 8.534], [2.304, 3.623, 15.74], [3.74, 4.846, 10.798], [0.204, 5.249, 5.04], [0.657, 6.54, 7.278], [3.524, 8.837, 9.739], [5.748, 2.313, 6.328], [9.01, 0.686, 10.261], [5.162, 3.005, 19.34], [7.56, 2.692, 20.164], [9.141, 2.732, 23.785], [10.28, 2.83, 19.404], [8.97, 6.245, 18.004], [6.543, 4.455, 19.652], [6.264, 7.773, 19.618], [3.253, 7.166, 12.297], [4.528, 0.649, 18.871], [3.891, 6.237, 23.778], [11.235, 8.004, 19.684], [11.583, 2.735, 23.728], [5.24, 5.931, 19.15], [9.143, 6.231, 23.78], [3.884, 9.736, 23.782], [11.537, 7.988, 21.771], [10.288, 7.984, 23.357], [7.82, 4.411, 18.12], [7.701, 9.732, 22.257], [2.231, 2.612, 20.112], [10.288, 0.981, 23.36], [2.251, 6.316, 20.118], [8.814, 4.478, 21.968], [9.929, 8.146, 18.063], [10.547, 4.896, 17.698], [5.035, 0.983, 23.358], [6.287, 0.982, 21.773], [8.816, 0.98, 21.972], [3.471, 2.542, 18.351], [6.288, 7.981, 21.771], [5.035, 7.985, 23.355], [5.037, 4.484, 23.359], [11.292, 0.991, 19.616], [7.19, 9.737, 20.047], [4.495, 8.289, 18.903], [2.451, 6.237, 22.252], [8.706, 9.711, 18.543], [7.558, 6.233, 20.136], [7.701, 6.231, 22.256], [8.815, 7.983, 21.97], [6.287, 4.482, 21.774], [11.538, 0.983, 21.772], [2.1, 9.768, 20.076], [11.584, 6.236, 23.725], [3.432, 6.452, 18.421], [2.104, 1.034, 18.032], [2.052, 7.982, 18.117], [3.565, 7.987, 21.963], [3.566, 0.986, 21.966], [7.449, 0.999, 18.051], [7.7, 2.729, 22.258], [8.909, 2.546, 17.862], [2.448, 9.736, 22.252], [2.725, 4.459, 18.4], [6.255, 1.173, 19.652], [11.579, 9.736, 23.727], [2.452, 2.735, 22.254], [3.89, 2.736, 23.783], [8.918, 6.239, 16.057], [9.395, 2.838, 16.068], [10.235, 6.214, 19.788], [10.008, 9.738, 20.062], [6.326, 9.732, 23.725], [10.288, 4.48, 23.355], [6.332, 2.732, 23.731], [6.334, 6.236, 23.731], [9.136, 9.732, 23.79], [3.566, 4.485, 21.968], [4.49, 2.42, 16.5], [11.454, 4.538, 19.509], [11.538, 4.481, 21.769], [3.227, 9.735, 18.202], [3.62, 9.665, 16.324], [5.687, 6.563, 11.4], [4.493, 1.642, 11.203], [1.134, 1.291, 13.572], [9.961, 0.705, 18.004], [6.276, 6.685, 14.823], [0.808, 8.394, 15.643], [10.685, 7.172, 11.684], [1.566, 5.896, 14.711], [10.259, 4.714, 15.375], [4.847, 10.624, 14.968], [7.435, 7.989, 18.068], [4.305, 9.426, 13.32], [1.144, 0.726, 9.431]]}, "run_times": ["melt and quench of 2 cells with the learned potential PET-MAD, 64 runs (158 atoms): 3,027 to 5,849 s each on 4 vCPUs (AMD EPYC).", "r²SCAN relaxation, 123 runs (158 atoms): 144 to 1,060 s each on 16 vCPUs (AMD EPYC, Intel Xeon).", "HSE06 single point, 4 runs (158 atoms): 428 to 952 s each on 16 vCPUs (AMD EPYC, Intel Xeon)."]}